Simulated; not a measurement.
{"formula": "LiGeTaO5", "space_group": "C2/c", "property": "surface energy and band edges", "of": {"face": "(1 1 -2)", "termination": "O, with O at 0.72 Å and Li at 1.54 Å beneath it as cut"}, "method": {"name": "r²SCAN on a slab, with HSE06 for the band edges that are marked so", "program": "dft", "known_error": "In our tests on ten faces, ionisation energies were on average 0.4 eV off in HSE06 and 0.8 in r²SCAN, and up to 1.1 and 1.7 too low (MgO), and seven faces' affinities 0.3 and 0.4 eV off on average, and up to 0.9 and 1.2; the surface energy is untested."}, "notes": ["The band edges are the crystal's own, and leave out the face's states in the gap.", "The cut isn't flat, but goes round some atoms.", "The slab is bare and stoichiometric. A learned potential (PET-OMat) chose its cut and starting positions, from which r²SCAN relaxed it, with its middle held. A reconstruction may have been missed.", "The values leave out spin–orbit coupling.", "The remaining notes are on the crystal's structure and ground state.", "In a wide-gap oxide of Ti, V, Nb, Ta, Mo or W, the gap in r²SCAN is typically 0 to 15% below the measured edge of absorption, by our tests."], "caution": "Some of these results are doubtful; see the notes after them.", "values": {"surface_energy_J_per_m2": 1.0, "ionisation_energy_eV": 7.94, "electron_affinity_eV": 3.56, "ionisation_energy_hse06_eV": 8.75, "electron_affinity_hse06_eV": 3.25, "gap_at_face_eV": 4.21, "empty_surface_states_below_conduction_bottom_eV": 0.16, "tensile_surface_stress_averaged_over_directions_N_per_m": 1.9, "outer_atoms_move_out_from_slab_middle_A": {"O": -0.87}}, "structure": {"cell": {"a": 7.599, "b": 8.104, "c": 7.492, "beta": 119.58}, "sites": [["Li", "4e", 0, 0.3078, 0.25], ["Ge", "4e", 0, 0.6388, 0.25], ["Ta", "4a", 0, 0, 0], ["O", "4e", 0, 0.0675, 0.25], ["O", "8f", -0.0013, 0.2381, 0.558], ["O", "8f", 0.1985, 0.4962, 0.3489]], "relaxed_in": "r²SCAN", "starting_structure": "a measured one from the Crystallography Open Database", "slab": {"atoms": 80, "thickness_A": 17.0, "surface_cell": {"a": 5.55, "b": 10.87, "gamma": 77.7}}}, "ground_state": {"method": "r²SCAN", "program": "dft", "energy_above_hull_meV_per_atom": 8, "magnetic_order": "none"}, "notes_on_the_results": {"notes": ["Relaxing moves O atoms by up to 1.9 Å, so the values are of a face that has rearranged, and may no longer end as it was cut.", "The gap at the face isn't converged with thickness: a thinner slab's is at most 3.89 eV.", "The surface stress isn't converged with thickness: a thinner slab gives 2.2 N/m.", "The cut breaks 6.8 Li–O (2.38 Å) and 6.8 Ta–O (1.95 to 1.98 Å) bonds per nm², for the two new faces together."]}, "run_times": {"this_property": ["The learned potential PET-OMat, first guess at the structure, which DFT may not use (16 atoms): 8 s on 4 vCPUs (Intel Xeon).", "The learned potential PET-OMat, screening and relaxations of candidate slabs, 3 runs (at most 128 atoms): from 2.1 min (1 face) to 17 min (15 faces) on 16 vCPUs (Intel Xeon), summing to 23 min.", "r²SCAN relaxation in a fixed cell, 3 runs (cell with vacuum): from 31 s (32 atoms, 9 k-points, 6 steps) to 3.7 min (64 atoms, 6 k-points, 7 steps) on 4 vCPUs (Intel Xeon), summing to 5.4 min.", "r²SCAN relaxation in a fixed cell, 3 runs (cell with vacuum): from 41 s (80 atoms, 6 k-points, 8 steps) to 90 s (96 atoms, 6 k-points, 9 steps) on 16 vCPUs (Intel Xeon), summing to 3.4 min.", "r²SCAN single point, 7 runs: from 8 s (16 atoms, 60 k-points) to 45 s (64 atoms, 9 k-points, cell with vacuum) on 4 vCPUs, summing to 2.3 min.", "r²SCAN single point, 5 runs (cell with vacuum): from 12 s (48 atoms, 6 k-points) to 1.9 min (96 atoms, 9 k-points) on 16 vCPUs, summing to 3.5 min.", "r²SCAN single point with band energies, 3 runs (cell with vacuum): from 35 s (48 atoms, 12 k-points, bands at 29 k-points) to 3.2 min (96 atoms, 9 k-points, bands at 16 k-points) on 16 vCPUs (Intel Xeon), summing to 4.9 min.", "r²SCAN single point with band energies, 2 runs (16 atoms, bands at 1 k-point): 4 s (32 k-points) and 4 s (36 k-points) on 4 vCPUs (AMD EPYC).", "HSE06 single point with band energies (16 atoms, 32 k-points, bands at 2 k-points): 13 s on 16 vCPUs (AMD EPYC).", "HSE06 single point, 3 runs (cell with vacuum): from 56 s (48 atoms, 6 k-points) to 1.8 min (32 atoms, 6 k-points) on 16 vCPUs, summing to 4.2 min.", "Together these used 11 vCPU-hours.", "These runs were for 3 cuts of its faces together."]}}